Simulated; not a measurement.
{"formula": "Cr2B", "space_group": "I4/mcm", "property": "core-level shift in X-ray photoemission", "of": {"line": "B 1s", "reference": "ZrB₂, in space group 191"}, "method": {"name": "r²SCAN without spin–orbit coupling, with a core electron lifted to the Fermi level on one atom in a supercell of 48 atoms, and the valence electrons relaxed (ΔSCF). Our own script subtracts the reference crystal's result", "program": "VASP 6.6.1", "known_error": "In our tests on 43 lines of metals it missed the measured shifts by 0.3 eV on average, and Pd's and Pt's in intermetallics were about 0.6 too high."}, "notes": ["A positive shift is a higher binding energy than the reference's. The initial-state part is from the level's depth in the ground state, and the screening part is positive where the hole is screened less well than in the reference. Satellites, vibrations and surfaces are left out.", "The level's depth is from the crystal's own cell, and the screening part from two runs of the supercell with the same settings, with the hole and without. There the hole's atom is a species of its own, and the others may have softer PAW files.", "The reference was calculated at its measured structure.", "The remaining notes are on the crystal's structure and ground state.", "A real form can lie above another if it is made at high pressure or temperature. DFT can also misrank two forms, as r²SCAN puts rutile above anatase, and hcp Co above bcc.", "r²SCAN puts the magnetic metals Cr, Fe and Co too low in energy beside many of their compounds, so one that has been made can seem unstable, most of all where that element is among its competing phases."], "structure": {"cell": {"a": 5.108, "c": 4.245}, "sites": [["Cr", "8h", 0.166, 0.666, 0], ["B", "4a", 0, 0, 0.25]], "relaxed_in": "r²SCAN", "starting_structure": "a measured one from the Crystallography Open Database"}, "values": {"binding_energy_from_the_fermi_level_eV": 187.38, "binding_energy_shift_eV": -0.52, "initial_state_part_eV": -0.31, "screening_part_eV": -0.2, "counted_from": "the Fermi level", "reference_counted_from": "the Fermi level"}, "ground_state": {"method": "r²SCAN", "program": "our DFT code", "energy_above_hull_meV_per_atom": 66, "magnetic_order": "none"}, "notes_on_the_results": {"notes": ["The remaining notes are on the crystal's structure and ground state.", "Another structure of this formula, one from the Materials Project in space group Fddd, lies 7 meV per atom below the crystal."]}, "run_times": {"this_property": ["VASP, r²SCAN ground state with its core levels, 2 runs: 29 s (3 atoms, 8,379 k-points) and 57 s (6 atoms, 12×12×12 k-mesh) on 16 vCPUs.", "VASP, r²SCAN ΔSCF core-level binding energy from a ground state and a core-hole run, 2 runs: 5.8 min (48 atoms, 45 k-points) and 12 min (81 atoms, 48 k-points) on 16 vCPUs.", "Together these used 5.2 vCPU-hours.", "Its runs, timed or not, include those on its reference."]}}